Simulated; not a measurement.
{"material": "amorphous SiO₂/largely crystalline HfO₂ with an oxide layer of Sr, at 3.6×10¹⁴ cations/cm²", "family": "thinner and thicker dipole layers between amorphous silica and largely crystalline hafnia", "design": {"dopant": "Sr", "codopant": null, "share": 50, "cations": 4}, "added_cations_1e14_per_cm2": {"Sr": 3.63}, "method": "Learned potentials made this structure. NEP89 quenched the two films, and PET-MAD relaxed them, and then, with every mass set to 25 u, melted the middle of the stack at 5000 K, held it at 3200 K for 4.5 ps, cooled it to 1400 K in 9 ps and then to 100 K, and relaxed it. r²SCAN at 500 eV (PAW, Γ point, dipole correction) then relaxed it for up to 12 steps, towards 0.12 eV/Å. Atoms tagged 0 stayed where the potentials put them, and those tagged 2 moved as one body. The undoped stacks' and crystalline oxides' values were calculated beforehand in the DFT code, with the same PAW files. A threshold shift is the vacuum step of a blank, which is the same stack with a layer of HfO₂, less this stack's. The blank's layer has as many cations as this one. What HSE06 adds to the blank is taken from a blank with eight. No cell was tested for whether bonds still join the silica to the hafnia.", "check_against_measurements": "At this dose the method failed its check. With La, Al and Y, mean shifts from the blank were 0.165 V off, where predicting no shift gives 0.166, though the three came out in the measured order. From the stack with no layer, which wasn't the check's zero, they were 0.05 V off. The measured values were interpolated or scaled from other doses, and the other elements and quantities are unchecked at this one. Measured with Sr alone, in other stacks: the most negative of five caps of unknown dose (Kirsch et al., Applied Physics Letters, 2008), whose shifts were 0.25 to 0.6 V in size (Sivasubramani et al., VLSI Symposium 2007).", "limits": "There is no silicon channel, gate metal or fixed charge, and the layer was put at the interface by hand. The potentials have no explicit long-range electrostatics. PET-MAD's energies favour large dipoles more than r²SCAN's do, so it probably exaggerates differences between layers. The slab's free faces can set its gap. The melt's height is fixed by an assumed volume for each oxide, which the added thickness mostly repeats.", "note": "This is one small glass. Its step scatters from glass to glass by 0.6 to 1.2 V, depending on the layer, so only the mean of many is a prediction. A state's shares are as the DFT code divides it among the atoms, and another division would give other shares.", "zero_of_the_shifts": "The blank only adds HfO₂ to HfO₂, which should shift nothing, yet its vacuum step lies 0.21 ± 0.05 V from that of the stack with no layer, for an unknown cause. So the zero of these shifts is unsure by about that much, and those from the blank were mostly more negative than the measured ones.", "threshold_shift_of_all_cells_V": {"mean": -0.639, "standard_error": 0.076, "cells": 128, "mean_from_the_stack_with_no_layer": -0.425}, "r2SCAN": {"vacuum_step_hafnia_less_silica_eV": -1.585, "slab_gap_eV": 3.852, "highest_filled_state_shares": {"O": 0.96, "Si": 0.03, "Hf": 0.0, "Sr": 0.01}, "lowest_empty_state_shares": {"O": 0.4, "Si": 0.0, "Hf": 0.6, "Sr": 0.0}, "threshold_shift_V": 0.908, "largest_force_left_eV_per_angstrom": 0.201, "dopants": {"Sr": {"effective_coordination_number": 4.85, "oxygen_bond_angstrom": 2.547, "share_of_its_oxygens_on_Si": 0.65, "share_of_its_oxygens_on_Hf": 0.5}}, "Si_O_Si_bridges": 43, "oxygens_on_one_Si": 10, "O_O_bonds": 0}, "structure_from_the_learned_potentials": {"cell_angstrom": [10.5, 10.5, 28.0], "elements": "O Si O Si O O O O O O Si O Si O O O O Si O Si O O O Si O O Si O O O O Si Si Si O O Si O Si O O O O O O O Si Si Si O Si O Si Si O Si O O O O Si O Si Si O O O O O O Si O O Hf O O O O O O O Hf O O Hf O O Hf Hf Hf Hf O O O O O Hf O O O O O Hf O Hf Hf Hf O Hf O Hf Hf O O O Hf O Hf Hf O O O O Hf O O O O O O Hf O O Hf O O Hf O O Hf Hf O O O Sr Sr Sr Sr O O O O", "tags": "10001100010110110101101110011001111100011100111000100111100001000000010011211212221112221112221121211221212112211211211221221222211222112112221111111111", "positions_angstrom": [[1.474, 3.834, 9.664], [8.499, 0.38, 6.521], [6.005, 5.307, 8.114], [9.253, 5.872, 7.056], [6.101, 1.865, 12.141], [6.854, 3.547, 10.091], [2.183, 1.842, 8.302], [8.112, 10.235, 7.965], [0.698, 2.908, 6.382], [6.215, 9.058, 9.515], [9.8, 2.844, 7.229], [8.681, 8.593, 10.378], [1.029, 2.286, 9.334], [5.594, 0.103, 7.495], [2.783, 3.265, 11.772], [8.686, 1.873, 11.352], [1.512, 9.627, 7.971], [7.01, 8.365, 10.752], [10.091, 1.973, 8.565], [8.783, 6.959, 9.94], [4.254, 4.102, 9.705], [7.318, 10.379, 5.509], [6.78, 1.04, 9.745], [2.845, 4.277, 10.486], [7.203, 6.751, 10.397], [7.854, 5.862, 6.224], [1.434, 7.113, 6.207], [7.31, 1.475, 14.946], [2.811, 8.306, 9.952], [1.994, 0.681, 5.942], [9.397, 4.352, 7.595], [8.613, 0.524, 15.124], [9.32, 2.3, 12.791], [1.756, 2.044, 12.125], [9.287, 7.699, 13.028], [3.497, 7.815, 12.557], [5.011, 2.874, 6.306], [5.503, 6.865, 6.006], [4.252, 7.87, 6.014], [9.425, 0.687, 16.586], [6.504, 8.796, 12.187], [1.089, 1.421, 10.704], [9.069, 6.907, 8.32], [4.816, 9.271, 5.298], [0.384, 2.735, 12.786], [2.724, 5.829, 10.915], [7.442, 3.091, 14.757], [2.5, 8.381, 8.362], [2.096, 2.129, 6.698], [8.59, 2.023, 6.499], [2.572, 7.389, 11.296], [5.71, 4.23, 5.725], [5.738, 3.947, 8.99], [10.362, 6.68, 12.412], [9.779, 6.132, 10.907], [7.049, 2.116, 10.918], [1.036, 2.502, 17.987], [1.685, 7.072, 7.827], [0.053, 6.23, 6.088], [9.991, 10.393, 6.215], [1.025, 9.971, 6.441], [8.64, 3.532, 15.788], [6.66, 10.376, 8.677], [6.28, 5.552, 6.513], [3.852, 8.416, 7.481], [5.303, 1.534, 5.424], [3.381, 3.003, 6.272], [5.571, 2.79, 7.851], [1.128, 8.597, 5.612], [2.399, 0.825, 12.877], [5.718, 0.02, 5.872], [2.946, 6.941, 5.521], [2.902, 10.456, 17.028], [6.264, 6.878, 18.56], [6.397, 9.298, 20.882], [4.686, 5.41, 19.001], [0.543, 5.662, 13.414], [6.394, 4.051, 20.883], [9.452, 0.906, 13.745], [8.147, 3.725, 22.694], [8.146, 8.976, 22.695], [4.644, 5.165, 21.177], [9.914, 8.475, 17.183], [1.018, 0.048, 18.91], [9.989, 1.45, 18.512], [9.895, 9.299, 20.878], [1.153, 1.283, 22.642], [8.145, 10.414, 21.169], [2.848, 6.27, 18.53], [2.808, 1.529, 18.34], [8.019, 4.325, 17.53], [9.898, 1.324, 20.688], [4.647, 1.283, 22.641], [2.893, 4.052, 20.884], [6.509, 5.634, 17.017], [1.091, 5.395, 19.103], [4.647, 10.413, 21.17], [4.34, 7.913, 18.252], [1.144, 3.723, 22.702], [8.172, 9.493, 15.228], [9.623, 5.618, 17.066], [6.396, 6.575, 20.692], [2.895, 7.829, 22.273], [8.096, 7.894, 18.822], [2.895, 2.576, 22.269], [4.831, 4.445, 16.508], [9.896, 2.578, 22.27], [2.942, 5.33, 16.794], [1.29, 9.131, 17.218], [1.141, 8.976, 22.696], [1.146, 5.163, 21.176], [9.932, 6.802, 18.592], [6.453, 0.246, 17.101], [2.898, 1.329, 20.681], [8.188, 0.146, 19.01], [3.519, 7.528, 14.574], [4.641, 3.723, 22.697], [4.81, 9.536, 17.106], [8.087, 9.341, 17.383], [9.899, 4.048, 20.883], [8.139, 1.286, 22.639], [3.764, 2.764, 17.22], [1.152, 6.535, 22.645], [1.144, 10.415, 21.168], [1.427, 7.782, 18.569], [2.9, 6.579, 20.689], [2.894, 9.303, 20.887], [9.895, 6.575, 20.692], [8.147, 6.535, 22.647], [8.126, 5.475, 19.155], [6.534, 1.547, 18.599], [6.394, 1.325, 20.683], [4.647, 8.972, 22.695], [6.396, 7.827, 22.274], [6.457, 8.234, 16.964], [8.414, 2.676, 18.668], [9.896, 7.831, 22.271], [6.209, 3.239, 17.658], [4.691, 6.089, 15.008], [6.394, 2.578, 22.267], [8.148, 5.165, 21.174], [4.646, 6.532, 22.651], [2.005, 8.017, 15.753], [4.684, 0.437, 18.941], [10.208, 9.786, 11.862], [4.79, 0.117, 12.935], [0.636, 4.592, 15.522], [7.173, 7.528, 14.235], [8.288, 3.391, 13.372], [4.625, 9.086, 15.091], [6.014, 3.757, 14.966], [1.048, 7.734, 11.772]]}, "structure_after_r2SCAN": {"cell_angstrom": [10.5, 10.5, 28.0], "elements": "O Si O Si O O O O O O Si O Si O O O O Si O Si O O O Si O O Si O O O O Si Si Si O O Si O Si O O O O O O O Si Si Si O Si O Si Si O Si O O O O Si O Si Si O O O O O O Si O O Hf O O O O O O O Hf O O Hf O O Hf Hf Hf Hf O O O O O Hf O O O O O Hf O Hf Hf Hf O Hf O Hf Hf O O O Hf O Hf Hf O O O O Hf O O O O O O Hf O O Hf O O Hf O O Hf Hf O O O Sr Sr Sr Sr O O O O", "tags": "10001100010110110101101110011001111100011100111000100111100001000000010011211212221112221112221121211221212112211211211221221222211222112112221111111111", "positions_angstrom": [[1.48, 3.863, 9.64], [8.499, 0.38, 6.521], [6.005, 5.307, 8.114], [9.253, 5.872, 7.056], [6.182, 1.844, 12.155], [6.836, 3.565, 10.093], [2.183, 1.842, 8.302], [8.112, 10.235, 7.965], [0.698, 2.908, 6.382], [6.192, 9.044, 9.464], [9.8, 2.844, 7.229], [8.635, 8.571, 10.361], [1.035, 2.307, 9.324], [5.594, 0.103, 7.495], [2.87, 3.303, 11.711], [8.713, 1.983, 11.16], [1.512, 9.627, 7.971], [6.964, 8.332, 10.699], [10.091, 1.973, 8.565], [8.755, 6.938, 9.939], [4.25, 4.165, 9.664], [7.318, 10.379, 5.509], [6.724, 1.034, 9.75], [2.849, 4.345, 10.452], [7.166, 6.724, 10.353], [7.854, 5.862, 6.224], [1.434, 7.113, 6.207], [7.433, 2.045, 14.809], [2.849, 8.353, 9.928], [1.994, 0.681, 5.942], [9.397, 4.352, 7.595], [8.636, 0.99, 14.862], [9.364, 2.605, 12.508], [1.748, 2.177, 12.086], [9.257, 7.757, 13.025], [3.292, 8.021, 12.52], [5.011, 2.874, 6.306], [5.503, 6.865, 6.006], [4.252, 7.87, 6.014], [9.532, 1.153, 16.282], [6.433, 8.804, 12.109], [1.13, 1.446, 10.694], [9.069, 6.907, 8.32], [4.816, 9.271, 5.298], [0.406, 3.064, 12.512], [2.694, 5.894, 10.902], [7.504, 3.613, 14.41], [2.5, 8.381, 8.362], [2.096, 2.129, 6.698], [8.59, 2.023, 6.499], [2.473, 7.46, 11.246], [5.71, 4.23, 5.725], [5.738, 3.947, 8.99], [10.35, 6.782, 12.375], [9.708, 6.106, 10.951], [7.052, 2.134, 10.885], [0.872, 3.231, 17.545], [1.685, 7.072, 7.827], [0.053, 6.23, 6.088], [9.991, 10.393, 6.215], [1.025, 9.971, 6.441], [8.644, 4.221, 15.413], [6.66, 10.376, 8.677], [6.28, 5.552, 6.513], [3.852, 8.416, 7.481], [5.303, 1.534, 5.424], [3.381, 3.003, 6.272], [5.571, 2.79, 7.851], [1.128, 8.597, 5.612], [2.288, 1.006, 12.976], [5.718, 0.02, 5.872], [2.946, 6.941, 5.521], [2.777, 11.18, 16.658], [6.174, 7.52, 18.203], [6.282, 10.071, 20.506], [4.557, 6.152, 18.639], [0.757, 5.929, 13.37], [6.28, 4.824, 20.508], [9.508, 1.271, 13.52], [8.033, 4.498, 22.318], [8.032, 9.75, 22.319], [4.53, 5.939, 20.801], [9.742, 9.072, 16.865], [0.95, 0.837, 18.582], [9.882, 2.141, 18.166], [9.781, 10.073, 20.503], [1.039, 2.056, 22.266], [8.031, 11.187, 20.793], [2.765, 7.112, 18.168], [2.687, 2.261, 17.923], [7.926, 5.007, 17.131], [9.784, 2.098, 20.312], [4.533, 2.056, 22.265], [2.778, 4.826, 20.508], [6.426, 6.296, 16.603], [1.032, 6.157, 18.692], [4.532, 11.186, 20.794], [4.241, 8.673, 17.996], [1.029, 4.496, 22.326], [8.087, 10.002, 14.951], [9.544, 6.253, 16.752], [6.281, 7.349, 20.316], [2.781, 8.602, 21.898], [7.967, 8.583, 18.542], [2.781, 3.349, 21.893], [4.804, 5.063, 16.01], [9.782, 3.352, 21.894], [2.93, 6.394, 16.262], [1.054, 9.932, 16.762], [1.027, 9.749, 22.32], [1.031, 5.937, 20.8], [9.855, 7.504, 18.213], [6.302, 0.861, 16.777], [2.784, 2.102, 20.306], [8.083, 0.867, 18.644], [3.29, 7.802, 14.515], [4.527, 4.496, 22.322], [4.647, 10.182, 16.736], [7.94, 9.962, 17.101], [9.784, 4.821, 20.507], [8.024, 2.059, 22.263], [3.479, 3.596, 16.723], [1.037, 7.309, 22.27], [1.03, 11.189, 20.793], [1.334, 8.591, 18.144], [2.786, 7.352, 20.314], [2.78, 10.077, 20.511], [9.781, 7.348, 20.316], [8.033, 7.308, 22.271], [7.962, 6.165, 18.766], [6.418, 2.229, 18.215], [6.28, 2.099, 20.307], [4.532, 9.746, 22.319], [6.282, 8.6, 21.898], [6.327, 8.863, 16.654], [8.304, 3.365, 18.25], [9.782, 8.604, 21.895], [6.066, 3.905, 17.28], [4.777, 6.527, 14.552], [6.279, 3.351, 21.891], [8.033, 5.938, 20.798], [4.532, 7.306, 22.275], [1.721, 8.815, 15.36], [4.531, 1.275, 18.56], [10.062, 9.863, 11.886], [4.622, 0.113, 12.576], [0.739, 4.986, 15.564], [7.082, 7.763, 14.237], [8.319, 3.731, 12.989], [4.398, 9.431, 14.875], [6.073, 4.276, 14.6], [0.915, 7.839, 11.552]]}, "run_times": ["melt and quench of 2 cells with the learned potential PET-MAD, 64 runs (152 atoms): 2,214 to 6,472 s each on 4 vCPUs (AMD EPYC, Intel Xeon).", "r²SCAN relaxation, 128 runs (152 atoms): 79 to 532 s each on 16 vCPUs (AMD EPYC, Intel Xeon).", "HSE06 single point, 4 runs (152 atoms): 392 to 471 s each on 16 vCPUs (AMD EPYC)."]}